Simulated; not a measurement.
{"material": "I4/mmm Mn₂Au(001) on Fm-3m ThN(100)", "family": "joints between two conductors", "design": {"substrate": "ThN", "film": "Mn2Au", "fit": 1}, "method": "One abrupt interface between two stoichiometric slabs in vacuum, at 0 K, with the film strained to the substrate. Indices are on the axes of each space group's standard setting. Each crystal was relaxed beforehand in r²SCAN+rVV10 in VASP. The learned potential PET-MAD ranked its faces and endings, and with D3 chose the arrangement, and but for magnetic metals and some other magnets set the film's thinning and inner displacements and each slab's far face, which DFT holds as they are. r²SCAN+rVV10 in our DFT code (PAW, 480 eV, dipole correction) relaxed up to 6 Å on each side of the interface, and the same atoms of each slab alone, for up to three pairs of endings. The values are those of the pair with the highest work of separation less the cost of its two cuts, which is the potential's less what the bare slabs gain in DFT.", "check_against_measurements": {"summary": "The works were compared with published values for 30 pairs. The 6 pairs of solid elements, whose values rest on estimated surface energies, were 0.27 J/m² off (root mean square), but the 24 of a metal on a carbide, nitride or boride, mostly measured as liquid drops and then raised by 28% (the median by which the solid metals' calculated surface energies exceed their liquids' measured surface tensions), were 1.3 J/m² too high on average, and their differences hardly beat predicting none (1.15 against 1.26 J/m²). The work functions of 41 faces, nearly all of elements, were 0.31 eV off, and 0.11 eV too low on average. Works between other compounds, and the distance, are unchecked. About a fifth of the library was added after this comparison: most of its magnets, ordered alloys and semimetals, every crystal of over 24 atoms, and those with Pr, Nd or a noble gas.", "properties": {"work of separation": {"bar": "missed, with an error in a change of 1.18 J/m², against a bar of 0.45 and 1.44 for predicting no change", "least_change_taken_as_resolved": "1.45 J/m²"}, "contact potential": {"bar": "missed, with an error in a change of 0.41 eV, against a bar of 0.30 and 0.82 for predicting no change", "least_change_taken_as_resolved": "0.45 eV"}}}, "warnings": ["r²SCAN often makes a magnetic metal's moments too large, as it may Mn₂Au's.", "Nothing tests how far the two crystals would react in time, or whether this interface could be grown. Other faces, endings or oxygen contents can give very different values."], "substrate": {"formula": "ThN", "space_group": "Fm-3m", "lattice_lengths_A": [5.16, 5.16, 5.16], "face": "(100)", "cells_in_the_ending": 1, "outer_planes_before_relaxing": "ThN, ThN at 2.6 Å", "on_the_relaxed_bare_face": "each element's outermost atom lies at a depth of 0.0 Å for N and 0.0 Å for Th", "bare_work_function_eV": 2.43}, "film": {"formula": "Mn2Au", "space_group": "I4/mmm", "lattice_lengths_A": [3.306, 3.306, 8.453], "face": "(001)", "cells_in_the_ending": 1, "outer_planes_before_relaxing": "Au, Mn at 1.4 Å, Mn at 2.8 Å", "on_the_relaxed_bare_face": "each element's outermost atom lies at a depth of 0.0 Å for Au and 1.4 Å for Mn", "space_group_note": "The group is that without the spins. The cell was relaxed in a magnetic order of lower symmetry.", "note": "The lattice lengths are the unstrained crystal's, and the bare levels the strained film's.", "bare_work_function_eV": 4.65}, "fit": "5 cells of Mn₂Au(001) on 4 of ThN(100), with [120] along [011], in 53.3 Å² and 85 atoms; the film is strained by −1.3% and −1.3% in the plane and +1.4% along its normal", "values": {"work_of_separation_J_per_m2": 2.29, "shortest_distance_across_A": 2.77, "contact_potential_eV": 2.23}, "standard_errors": {}, "definitions": {"work_of_separation_J_per_m2": "The energy to part the interface into two relaxed slabs, with the film still strained.", "shortest_distance_across_A": "The shortest distance between an atom of the substrate and one of the film.", "contact_potential_eV": "The film's work function less the substrate's, on the bare faces that join."}, "search": ["the learned potential PET-MAD, with D3's dispersion, relaxed 32 placings of 2 pairs of endings, and has a work of separation of 2.34 J/m² for this one", "ThN ends, before relaxing and in one cell of its face, in ThN, ThN at 2.6 Å", "Mn₂Au ends, before relaxing and in one cell of its face, in Au, Mn at 1.4 Å, Mn at 2.8 Å", "the potential has no spin, and was given V in place of Mn", "in the search, magnetic Mn₂Au kept its bulk's structure throughout"], "other_endings": ["in the same DFT with Mn₂Au ending in Mn, Mn at 1.4 Å, Au at 2.8 Å, which ranks 0.28 J/m² behind: contact potential +1.50 eV and work of separation 2.02 J/m², with a bare work function of 3.93 eV for Mn₂Au and Mn–N nearest across (its joined cell's furthest atom, of Mn, moved 1.12 Å; less sure, for an unsettled relaxation)"], "bonding": "shortest distance across 2.77 Å (Au–N, the film's atom first); contacts within 1.17 times their covalent radii and 0.7 Å of both atoms' shortest: Au–Th 15.0 per nm² at 2.96–3.59 Å", "magnetism": ["bulk Mn₂Au is antiferromagnetic, with 4.0 µB on Mn, which came lowest from 8 collinear starts in VASP's r²SCAN before it was relaxed, by 216 meV for each magnetic atom; longer and non-collinear orders weren't tried, and the real crystal's may differ", "in our DFT code's spheres, which differ from VASP's, its magnetic atoms nearest the interface have 3.8 to 3.9 µB on Mn, against 4.0 µB on Mn at the bare face; inside the slab they have 3.9 µB on Mn", "Mn₂Au's cells are counted as magnetic ones, and its slab's moments needn't cancel", "with spins started as in the bulk, the joined cell has −4.3 µB, and its parts −1.0"], "moments_of_the_structures_atoms_bohr_magnetons": [-0.02, -0.0, -0.0, -0.0, -0.0, -0.0, -0.01, -0.0, -0.04, -0.03, -0.02, -0.0, -0.0, -0.0, -0.0, -0.0, -0.01, -0.0, -0.04, -0.03, -0.02, -0.0, -0.0, -0.0, -0.0, -0.0, -0.01, -0.0, -0.05, -0.03, -0.02, -0.0, -0.0, -0.0, -0.0, -0.0, -0.01, -0.0, -0.05, -0.02, -4.2, 3.97, 0.01, -3.92, 3.93, -0.0, -3.99, 3.85, 0.05, -4.2, 3.97, 0.01, -3.92, 3.92, -0.0, -3.95, 3.81, 0.05, -4.2, 3.97, 0.01, -3.92, 3.93, -0.01, -4.03, 3.93, 0.05, -4.2, 3.97, 0.01, -3.92, 3.93, -0.01, -3.87, 3.88, 0.04, -4.2, 3.97, 0.01, -3.92, 3.93, -0.01, -4.03, 3.91, 0.05], "structure": {"cell_A": [[7.298, 0.0, 0.0], [0.0, 7.298, 0.0], [0.0, 0.0, 38.4]], "symbols": "Th N Th N Th N Th N Th N Th N Th N Th N Th N Th N Th N Th N Th N Th N Th N Th N Th N Th N Th N Th N Mn Mn Au Mn Mn Au Mn Mn Au Mn Mn Au Mn Mn Au Mn Mn Au Mn Mn Au Mn Mn Au Mn Mn Au Mn Mn Au Mn Mn Au Mn Mn Au Mn Mn Au Mn Mn Au Mn Mn Au", "substrate_atoms": 40, "positions_from_the_learned_potential_A": [[0.0, 7.29, 7.05], [1.83, 1.83, 7.12], [1.83, 1.82, 9.57], [0.0, 0.0, 9.43], [0.0, 0.0, 12.07], [1.82, 1.82, 12.07], [1.84, 1.83, 14.61], [0.02, 7.28, 14.69], [0.16, 7.21, 17.24], [1.78, 1.86, 16.97], [0.0, 3.65, 7.05], [1.83, 5.48, 7.12], [1.83, 5.47, 9.57], [0.0, 3.65, 9.43], [-0.0, 3.65, 12.07], [1.82, 5.47, 12.07], [1.84, 5.47, 14.59], [7.28, 3.65, 14.69], [7.07, 3.51, 17.24], [1.95, 5.6, 16.92], [3.65, 7.29, 7.05], [5.48, 1.83, 7.12], [5.48, 1.82, 9.57], [3.65, 0.0, 9.43], [3.65, -0.0, 12.07], [5.47, 1.82, 12.07], [5.45, 1.82, 14.59], [3.67, 0.02, 14.72], [3.8, 0.06, 17.33], [5.6, 1.69, 16.93], [3.65, 3.65, 7.05], [5.48, 5.48, 7.12], [5.48, 5.47, 9.57], [3.65, 3.65, 9.43], [3.65, 3.65, 12.07], [5.47, 5.47, 12.07], [5.46, 5.46, 14.6], [3.63, 3.65, 14.73], [3.43, 3.76, 17.35], [5.46, 5.45, 16.93], [3.4, 5.8, 31.35], [2.67, 3.61, 29.96], [3.4, 5.8, 28.51], [2.67, 3.61, 27.06], [1.94, 1.42, 25.67], [2.67, 3.61, 24.22], [3.4, 5.8, 22.78], [2.67, 3.61, 21.38], [3.4, 5.8, 19.94], [4.86, 2.88, 31.35], [4.13, 0.69, 29.96], [4.86, 2.88, 28.51], [4.13, 0.69, 27.06], [3.4, 5.8, 25.67], [4.13, 0.69, 24.22], [4.86, 2.88, 22.78], [4.13, 0.69, 21.38], [4.86, 2.88, 19.94], [0.48, 4.34, 31.35], [7.05, 2.15, 29.96], [0.48, 4.34, 28.51], [7.05, 2.15, 27.06], [6.32, 7.26, 25.67], [7.05, 2.15, 24.22], [0.48, 4.34, 22.78], [7.05, 2.15, 21.38], [0.48, 4.34, 19.94], [1.94, 1.42, 31.35], [1.21, 6.53, 29.96], [1.94, 1.42, 28.51], [1.21, 6.53, 27.06], [0.48, 4.34, 25.67], [1.21, 6.53, 24.22], [1.94, 1.42, 22.78], [1.21, 6.53, 21.38], [1.94, 1.42, 19.94], [6.32, 7.26, 31.35], [5.59, 5.07, 29.96], [6.32, 7.26, 28.51], [5.59, 5.07, 27.06], [4.86, 2.88, 25.67], [5.59, 5.07, 24.22], [6.32, 7.26, 22.78], [5.59, 5.07, 21.38], [6.32, 7.26, 19.94]], "relaxed_positions_A": [[0.0, 7.29, 7.05], [1.83, 1.83, 7.12], [1.83, 1.82, 9.57], [0.0, 0.0, 9.43], [0.0, 0.0, 12.07], [1.82, 1.82, 12.07], [1.85, 1.82, 14.66], [0.01, 7.3, 14.83], [0.08, 7.24, 17.34], [1.7, 1.84, 17.05], [0.0, 3.65, 7.05], [1.83, 5.48, 7.12], [1.83, 5.47, 9.57], [0.0, 3.65, 9.43], [0.0, 3.65, 12.07], [1.82, 5.47, 12.07], [1.82, 5.48, 14.63], [7.29, 3.63, 14.84], [7.2, 3.56, 17.33], [1.89, 5.5, 16.94], [3.65, 7.29, 7.05], [5.48, 1.83, 7.12], [5.48, 1.82, 9.57], [3.65, 0.0, 9.43], [3.65, 0.0, 12.07], [5.47, 1.82, 12.07], [5.45, 1.83, 14.63], [3.66, 0.01, 14.84], [3.76, 0.05, 17.4], [5.62, 1.76, 16.95], [3.65, 3.65, 7.05], [5.48, 5.48, 7.12], [5.48, 5.47, 9.57], [3.65, 3.65, 9.43], [3.65, 3.65, 12.07], [5.47, 5.47, 12.07], [5.47, 5.47, 14.64], [3.63, 3.67, 14.86], [3.54, 3.77, 17.39], [5.4, 5.5, 16.95], [3.4, 5.79, 31.32], [2.67, 3.6, 29.92], [3.4, 5.79, 28.48], [2.67, 3.6, 27.03], [1.94, 1.41, 25.64], [2.68, 3.6, 24.21], [3.39, 5.78, 22.78], [2.75, 3.56, 21.37], [3.36, 5.76, 20.01], [4.86, 2.87, 31.32], [4.13, 0.68, 29.92], [4.86, 2.87, 28.48], [4.13, 0.68, 27.03], [3.4, 5.79, 25.64], [4.11, 0.68, 24.21], [4.88, 2.84, 22.77], [4.01, 0.67, 21.38], [4.89, 2.72, 19.95], [0.48, 4.33, 31.32], [7.05, 2.14, 29.92], [0.48, 4.33, 28.48], [7.05, 2.14, 27.03], [6.32, 7.25, 25.64], [7.05, 2.15, 24.2], [0.5, 4.35, 22.78], [7.1, 2.16, 21.31], [0.63, 4.43, 20.06], [1.94, 1.41, 31.32], [1.21, 6.52, 29.92], [1.94, 1.41, 28.48], [1.21, 6.52, 27.03], [0.48, 4.33, 25.64], [1.2, 6.54, 24.2], [1.92, 1.44, 22.76], [1.19, 6.66, 21.32], [2.0, 1.53, 19.79], [6.32, 7.25, 31.32], [5.59, 5.06, 29.92], [6.32, 7.25, 28.48], [5.59, 5.06, 27.03], [4.86, 2.87, 25.64], [5.58, 5.05, 24.2], [6.29, 7.25, 22.78], [5.59, 4.96, 21.31], [6.15, 7.22, 20.06]], "largest_force_eV_per_A": 0.078}, "run_times": ["structure search with the learned potential PET-MAD and D3 (85 atoms): 180 s on 16 vCPUs (AMD EPYC).", "r²SCAN+rVV10 relaxation of a slab in our DFT code, 5 runs (40 to 85 atoms): 122 to 4,453 s each on 16 vCPUs (Intel Xeon).", "r²SCAN+rVV10 single point of a slab in our DFT code, 2 runs (85 atoms): 1,909 to 3,812 s each on 60 vCPUs (AMD EPYC, Intel Xeon).", "r²SCAN+rVV10 single point of a slab in our DFT code (40 atoms): 338 s on 16 vCPUs (Intel Xeon).", "r²SCAN+rVV10 relaxation of a slab in our DFT code, 2 runs (45 atoms): 60 to 124 s each on 16 vCPUs (Intel Xeon).", "r²SCAN+rVV10 single point of a slab in our DFT code, 2 runs (45 atoms): 126 to 174 s each on 16 vCPUs (Intel Xeon)."]}